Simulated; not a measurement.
{"molecule": "IrO2Br2", "what": "How dibromodioxoiridium ionises, takes up an electron and breaks into ions, in the gas", "formula": "Br2IrO2", "about": "Each species is calculated as one molecule in vacuum, in its lowest form found. Molecules are chosen to fill series, and some have never been made.", "series": ["The ions of MO2Br2, in the gas", "The ions of IrO2X2, in the gas", "The ions of IrOₙBr2, in the gas", "The ions of IrO2Brₙ, in the gas", "Ions by the loss of O from MO2Br2, in the gas", "Ions by the loss of O from IrO2X2, in the gas", "Ions by the loss of O from IrO2Brₙ, in the gas", "Ions by the loss of Br from MO2Br2, in the gas", "Ions by the loss of X from IrO2X2, in the gas", "Ions by the loss of Br from IrOₙBr2, in the gas"], "method": {"program": "PySCF 2.15.1, with density fitting. Our own code converges most of its orbitals, by direct minimisation, moves the atoms, and does some of its sums in a faster order.", "structures": "Relaxed in ωB97X-D3(BJ) and def2-TZVP (def2-SVP on C and H past 12 atoms), with core potentials beyond Kr, and with diffuse s and p functions for an anion. Differences of its forces gave the harmonic vibrations. Hirshfeld's charges and spins rest on spherical, spin-restricted Hartree–Fock atoms in their ground configurations, with fractional fillings.", "search": "A neutral's shapes, conformers and spins were searched with the learned potential OrbMol-v2, and then with DFT. Each ion was relaxed in its likely spins, first in def2-SVP, from the neutral's structure, from forms that the potential proposed and, with up to 8 atoms, from stretched and bent ones. It's the lowest form that any start reached, even if its bonds changed. Other isomers weren't searched for, and may lie lower.", "energies": "Differences of single points on those structures, with all electrons and scalar relativity (X2C), in x2c-TZVPPall with diffuse s, p and d functions (on H, x2c-TZVPall with a diffuse s). Each electronic state is the lowest found in ωB97X-D3(BJ), and the other methods start from it. Open shells are unrestricted, and so is a singlet where that was found to lower it. The main method is ωB97M-V, whose VV10 term is added after convergence, and B2GP-PLYP is a double hybrid. Each species has the spin that is lowest in ωB97M-V, unless all three other functionals put another lower. PBE0, and r²SCAN more so, tend to spread a hole or an extra electron too widely, which makes such ions too stable. An anion counts only if it holds its electron, in ωB97M-V and at its own structure, since the energy of one that doesn't depends on the basis.", "CCSD(T)": "On BHandHLYP's determinant of the same state, in x2c-QZVPPall with diffuse s to f functions (on H, x2c-TZVPPall with diffuse s and p). The empty orbitals are cut to the natural ones with fillings over about 10⁻⁴, and MP2 adds the rest. The valence is correlated, with the outer core of groups 1 to 12 and the filled d shell of groups 13 and 14. It isn't extrapolated to a complete basis.", "shared_terms": "Every method's value includes the same spin–orbit shift, from two-component X2C with Boettger's screening, in a split-valence basis, with 30% exact and 70% non-collinear Slater exchange, whose spin part is scaled where a transition metal's spin would otherwise change. In tests that scaling itself lowered a state by up to 0.14 eV (2% of an ionisation energy), and which states had it isn't recorded. The shift can also miss much of a degenerate level's lowering, which matters most in small radicals of heavy metals. Adiabatic values and thresholds are for 0 K, with the same unscaled zero-point energies. Vertical ones have none. An affinity is positive where the anion lies below the neutral."}, "checks_against_measurements": ["On 24 measured vertical ionisation energies of transition metals' compounds (d⁰ and d¹⁰ halides and oxides, metallocenes and two carbonyls), ωB97M-V is off by a mean of 0.22 eV (2.3%), which passes the limit of 5% that was set beforehand, as do its trends. It had no case like this one, so this counts as unchecked.", "On 23 measured adiabatic ionisation energies of transition metals' compounds (small oxides, carbonyls, Cp compounds and three monofluorides), ωB97M-V is off by a mean of 0.22 eV (2.9%), which passes the limit of 5% that was set beforehand, as do its trends. It had no case like this one, so this counts as unchecked.", "On 36 measured adiabatic electron affinities of transition metals' compounds (mostly oxides and carbonyls, with only two halides), ωB97M-V is off by a mean of 0.20 eV (9.8%), which passes the limit of 12% that was set beforehand, as do its trends. It had no case like this one, so this counts as unchecked.", "On 14 measured vertical detachment energies (two thirds of them of metal halides' closed-shell anions), ωB97M-V is off by a mean of 0.13 eV (2.7%), but that is too few to judge. It gave no value for 1 more. Its mean signed error is -2.0%, and its largest is 0.22 eV. Its differences between related molecules are 17% off, and 5 of the 5 that are clearly not zero have the right sign. The other methods' mean errors are PBE0-D3(BJ) 11.1% on 14, r²SCAN-D4 15.0% on 14, B2GP-PLYP-D3(BJ) 5.4% on 14, CCSD(T) 1.2% on 14.", "On 16 measured thresholds of dissociative ionisation (of halomethanes, three hydrides and three carbonyls), ωB97M-V is off by a mean of 0.25 eV (2.1%), which passes the limit of 3% that was set beforehand, as do its trends. It had no case like this one, so this counts as unchecked.", "Vertical affinities and the other thresholds have no check of their own."], "check_of_the_search": "120 of these molecules, of up to 25 atoms, were drawn at random and calculated again from other starts, with twice the search. Of 63 main-group ones, 59 kept their ionisation energies and adiabatic affinity within 0.05 eV (about 0.5% of an ionisation energy), and in 1 a value changed by over 0.2 eV or only one search found the ion. Of 57 with a transition metal, 54 kept their ionisation energies and adiabatic affinity within 0.05 eV (about 0.5% of an ionisation energy), and in none a value changed by over 0.2 eV or only one search found the ion.", "check_in_a_second_code": "Psi4 1.11 repeated ωB97M-V's single points for 56 small molecules drawn at random, from its own first guess and with no search for the electronic state. Of 99 adiabatic ionisation energies and affinities, 88 agree within 0.02 eV (about 0.2% of an ionisation energy, or 1% of an affinity), and 9 differ by over 0.1 eV. In 8 of those Psi4's total energies are the higher, as they would be if it stopped in a higher state. The median difference is 0.3 meV. ", "doubts": ["Some of these results are doubtful; see the notes after them."], "ionisation": {"vertical_ionisation_energy": {"eV": {"ωB97M-V": 9.87, "PBE0-D3(BJ)": 9.66, "r²SCAN-D4": 9.32, "B2GP-PLYP-D3(BJ)": 8.69, "CCSD(T)": 9.24}, "agreement": "They agree on its sign, and span 1.18 eV (12% of ωB97M-V's).", "of_which_eV": {"spin–orbit": -0.02}}, "adiabatic_ionisation_energy": {"eV": {"ωB97M-V": 9.67, "PBE0-D3(BJ)": 9.52, "r²SCAN-D4": 9.33, "B2GP-PLYP-D3(BJ)": 8.78, "CCSD(T)": 9.27}, "agreement": "They agree on its sign, and span 0.89 eV (9% of ωB97M-V's).", "of_which_eV": {"zero-point": 0.03, "spin–orbit": 0.01}}, "the_ion's_relaxation_from_the_neutral's_structure_in_ωB97M-V_eV": -0.27, "the_orbital_that_is_emptied_in_ωB97M-V": {"percent_on": {"O 2p": 50, "Ir 5d": 40, "Br 4p": 9}, "rms_radius_Å": 1.7, "without_that_electron_it_is_a": "singlet"}}, "attachment": {"vertical_electron_affinity": {"eV": {"ωB97M-V": 3.15, "PBE0-D3(BJ)": 3.01, "r²SCAN-D4": 2.8, "B2GP-PLYP-D3(BJ)": 3.05, "CCSD(T)": 2.9}, "agreement": "They agree on its sign, and span 0.35 eV (11% of ωB97M-V's).", "of_which_eV": {"spin–orbit": -0.02}}, "adiabatic_electron_affinity": {"eV": {"ωB97M-V": 4.23, "PBE0-D3(BJ)": 4.02, "r²SCAN-D4": 3.89, "B2GP-PLYP-D3(BJ)": 4.72, "CCSD(T)": 4.59}, "agreement": "They agree on its sign, and span 0.83 eV (20% of ωB97M-V's).", "of_which_eV": {"zero-point": -0.01, "spin–orbit": -0.14}}, "anion's_vertical_detachment_energy": {"eV": {"ωB97M-V": 5.32, "PBE0-D3(BJ)": 4.83, "r²SCAN-D4": 4.5, "B2GP-PLYP-D3(BJ)": 4.7, "CCSD(T)": 5.35}, "agreement": "They agree on its sign, and span 0.85 eV (16% of ωB97M-V's).", "of_which_eV": {"spin–orbit": -0.09}}, "the_ion's_relaxation_from_the_neutral's_structure_in_ωB97M-V_eV": -1.2, "the_extra_electron's_orbital_in_the_relaxed_anion_in_ωB97M-V": {"percent_on": {"Br 4p": 68, "Ir 5d": 31}, "rms_radius_Å": 2.4, "without_that_electron_it_is_a": "doublet"}}, "breaking": {"a_threshold_is": "The least energy that an electron has to bring, for two parts at rest in their lowest forms. An ion can appear later than that, since no barrier or rate of breaking is calculated, and attachment happens only at the molecule's resonances, which aren't calculated either. A negative threshold means that the step gives out energy. To break a bond into neutrals or an ion pair, an electron usually has to excite the molecule first, which can take several eV more than the energy given. Only the breaks that are listed were calculated, and another, such as one within a ligand or the loss of H2 or HX, may need less.", "breaks": [{"parts": [{"species": "IrOBr2", "name": "dibromooxoiridium", "spins": {"IrOBr2": "doublet", "IrOBr2⁺": "singlet", "IrOBr2⁻": "triplet"}, "in_ωB97M-V_eV": {"adiabatic ionisation energy": 9.49, "adiabatic electron affinity": 2.95}}, {"species": "O", "name": "oxygen atom", "spins": {"O": "triplet", "O⁺": "quartet", "O⁻": "doublet"}, "in_ωB97M-V_eV": {"adiabatic ionisation energy": 13.79, "adiabatic electron affinity": 1.47}}], "thresholds": [{"bond dissociation energy at 0 K": "IrO2Br2 → IrOBr2 + O", "eV": {"ωB97M-V": 3.01, "PBE0-D3(BJ)": 3.2, "r²SCAN-D4": 3.73, "B2GP-PLYP-D3(BJ)": 3.17, "CCSD(T)": 3.29}, "agreement": "They agree on its sign, and span 0.72 eV (24% of ωB97M-V's).", "of_which_eV": {"zero-point": -0.07, "spin–orbit": 0.06}}, {"dissociative ionisation": "e⁻ + IrO2Br2 → IrOBr2⁺ + O + 2 e⁻", "eV": {"ωB97M-V": 12.5, "PBE0-D3(BJ)": 12.49, "r²SCAN-D4": 12.8, "B2GP-PLYP-D3(BJ)": 12.22, "CCSD(T)": 12.49}, "agreement": "They agree on its sign, and span 0.58 eV (5% of ωB97M-V's).", "of_which_eV": {"zero-point": -0.06, "spin–orbit": 0.04}, "dissociation_energy_of_IrO2Br2⁺_into_these_in_ωB97M-V_eV": 2.83}, {"dissociative ionisation": "e⁻ + IrO2Br2 → IrOBr2 + O⁺ + 2 e⁻", "eV": {"ωB97M-V": 16.79, "PBE0-D3(BJ)": 17.03, "r²SCAN-D4": 17.42, "B2GP-PLYP-D3(BJ)": 16.82, "CCSD(T)": 16.79}, "agreement": "They agree on its sign, and span 0.63 eV (4% of ωB97M-V's).", "of_which_eV": {"zero-point": -0.07, "spin–orbit": 0.06}, "dissociation_energy_of_IrO2Br2⁺_into_these_in_ωB97M-V_eV": 7.13}, {"dissociative attachment": "e⁻ + IrO2Br2 → IrOBr2⁻ + O", "eV": {"ωB97M-V": 0.06, "PBE0-D3(BJ)": 0.41, "r²SCAN-D4": 1.05, "B2GP-PLYP-D3(BJ)": 0.46, "CCSD(T)": 0.45}, "agreement": "They agree on its sign, and span 0.99 eV (1650% of ωB97M-V's).", "of_which_eV": {"zero-point": -0.09, "spin–orbit": 0.05}, "dissociation_energy_of_IrO2Br2⁻_into_these_in_ωB97M-V_eV": 4.28}, {"dissociative attachment": "e⁻ + IrO2Br2 → IrOBr2 + O⁻", "eV": {"ωB97M-V": 1.54, "PBE0-D3(BJ)": 1.83, "r²SCAN-D4": 2.24, "B2GP-PLYP-D3(BJ)": 1.8, "CCSD(T)": 1.9}, "agreement": "They agree on its sign, and span 0.70 eV (45% of ωB97M-V's).", "of_which_eV": {"zero-point": -0.07, "spin–orbit": 0.06}, "dissociation_energy_of_IrO2Br2⁻_into_these_in_ωB97M-V_eV": 5.76}, {"ion pair": "e⁻ + IrO2Br2 → IrOBr2⁺ + O⁻ + e⁻", "eV": {"ωB97M-V": 11.03, "PBE0-D3(BJ)": 11.12, "r²SCAN-D4": 11.31, "B2GP-PLYP-D3(BJ)": 10.84, "CCSD(T)": 11.1}, "agreement": "They agree on its sign, and span 0.47 eV (4% of ωB97M-V's).", "of_which_eV": {"zero-point": -0.06, "spin–orbit": 0.04}}]}, {"parts": [{"species": "IrO2Br", "name": "bromodioxoiridium", "spins": {"IrO2Br": "singlet", "IrO2Br⁺": "doublet", "IrO2Br⁻": "doublet"}, "in_ωB97M-V_eV": {"adiabatic ionisation energy": 10.27, "adiabatic electron affinity": 2.74}}, {"species": "Br", "name": "bromine atom", "spins": {"Br": "doublet", "Br⁺": "triplet", "Br⁻": "singlet"}, "in_ωB97M-V_eV": {"adiabatic ionisation energy": 11.71, "adiabatic electron affinity": 3.23}}], "thresholds": [{"bond dissociation energy at 0 K": "IrO2Br2 → IrO2Br + Br", "eV": {"ωB97M-V": 0.8, "PBE0-D3(BJ)": 1.1, "r²SCAN-D4": 1.29, "B2GP-PLYP-D3(BJ)": 0.55, "CCSD(T)": 0.7}, "agreement": "They agree on its sign, and span 0.74 eV (92% of ωB97M-V's).", "of_which_eV": {"zero-point": -0.01, "spin–orbit": -0.07}}, {"dissociative ionisation": "e⁻ + IrO2Br2 → IrO2Br⁺ + Br + 2 e⁻", "eV": {"ωB97M-V": 11.08, "PBE0-D3(BJ)": 11.17, "r²SCAN-D4": 11.12, "B2GP-PLYP-D3(BJ)": 10.61, "CCSD(T)": 10.84}, "agreement": "They agree on its sign, and span 0.56 eV (5% of ωB97M-V's).", "of_which_eV": {"zero-point": -0.01, "spin–orbit": -0.13}, "dissociation_energy_of_IrO2Br2⁺_into_these_in_ωB97M-V_eV": 1.41}, {"dissociative ionisation": "e⁻ + IrO2Br2 → IrO2Br + Br⁺ + 2 e⁻", "eV": {"ωB97M-V": 12.51, "PBE0-D3(BJ)": 12.85, "r²SCAN-D4": 13.1, "B2GP-PLYP-D3(BJ)": 12.22, "CCSD(T)": 12.37}, "agreement": "They agree on its sign, and span 0.88 eV (7% of ωB97M-V's).", "of_which_eV": {"zero-point": -0.01, "spin–orbit": -0.13}, "dissociation_energy_of_IrO2Br2⁺_into_these_in_ωB97M-V_eV": 2.85}, {"dissociative attachment": "e⁻ + IrO2Br2 → IrO2Br⁻ + Br", "eV": {"ωB97M-V": -1.94, "PBE0-D3(BJ)": -1.54, "r²SCAN-D4": -1.23, "B2GP-PLYP-D3(BJ)": -1.79, "CCSD(T)": -1.78}, "agreement": "They agree on its sign, and span 0.71 eV (37% of ωB97M-V's).", "of_which_eV": {"zero-point": -0.03, "spin–orbit": -0.09}, "dissociation_energy_of_IrO2Br2⁻_into_these_in_ωB97M-V_eV": 2.29}, {"dissociative attachment": "e⁻ + IrO2Br2 → IrO2Br + Br⁻", "eV": {"ωB97M-V": -2.43, "PBE0-D3(BJ)": -2.17, "r²SCAN-D4": -2.04, "B2GP-PLYP-D3(BJ)": -2.69, "CCSD(T)": -2.56}, "agreement": "They agree on its sign, and span 0.65 eV (27% of ωB97M-V's).", "of_which_eV": {"zero-point": -0.01, "spin–orbit": 0.08}, "dissociation_energy_of_IrO2Br2⁻_into_these_in_ωB97M-V_eV": 1.8}, {"ion pair": "e⁻ + IrO2Br2 → IrO2Br⁺ + Br⁻ + e⁻", "eV": {"ωB97M-V": 7.85, "PBE0-D3(BJ)": 7.91, "r²SCAN-D4": 7.79, "B2GP-PLYP-D3(BJ)": 7.38, "CCSD(T)": 7.58}, "agreement": "They agree on its sign, and span 0.53 eV (7% of ωB97M-V's).", "of_which_eV": {"zero-point": -0.01, "spin–orbit": 0.03}}]}], "notes": ["In ωB97M-V the lowest dissociative ionisation here is e⁻ + IrO2Br2 → IrO2Br⁺ + Br + 2 e⁻, at 11.08 eV. It's the lowest in the other methods too.", "In ωB97M-V the lowest dissociative attachment here is e⁻ + IrO2Br2 → IrO2Br + Br⁻, at -2.43 eV. It's the lowest in the other methods too."]}, "structures": [{"species": "IrO2Br2", "spin": "doublet", "⟨S²⟩_in_ωB97M-V": 0.81, "spins_relaxed": ["doublet", "quartet"], "starts_relaxed": {"by the learned potential": 22, "by DFT": 10}, "in_ωB97X-D3(BJ)": {"parts": [{"part": "Ir", "count": 1, "Hirshfeld_charge_e": 0.55, "Hirshfeld_spin": 0.37}, {"part": "O", "count": 2, "distances_Å": {"Ir–O": 1.703}, "Hirshfeld_charge_e": -0.22, "Hirshfeld_spin": 0.36}, {"part": "Br", "count": 2, "distances_Å": {"Ir–Br": 2.359}, "Hirshfeld_charge_e": -0.06, "Hirshfeld_spin": -0.05}], "angles_degrees": {"Br–Ir–Br": [90], "Br–Ir–O": [110, 111], "O–Ir–O": [121]}, "zero_point_energy_eV": 0.197, "harmonic_wavenumbers_cm⁻¹": "81 95 127 132 255 286 324 862 1014", "atoms_Å": "Ir 0.000 0.000 0.000; O -0.042 1.337 -1.054; O -0.833 0.028 1.486; Br 2.221 -0.722 0.333; Br -0.479 -1.991 -1.172"}}, {"species": "IrO2Br2⁺", "spin": "singlet", "spins_relaxed": ["singlet", "triplet"], "electronic_energies_of_other_low_spins_over_this_one_eV": {"triplet": {"ωB97M-V": 0.45, "PBE0-D3(BJ)": 0.27, "r²SCAN-D4": 0.17, "B2GP-PLYP-D3(BJ)": 1.15}}, "starts_relaxed": {"by the learned potential": 26, "by DFT": 17}, "in_ωB97X-D3(BJ)": {"parts": [{"part": "Ir", "count": 1, "Hirshfeld_charge_e": 0.76}, {"part": "O", "count": 2, "distances_Å": {"Ir–O": 1.66}, "Hirshfeld_charge_e": -0.07}, {"part": "Br", "count": 2, "distances_Å": {"Ir–Br": 2.329}, "Hirshfeld_charge_e": 0.19}], "angles_degrees": {"Br–Ir–Br": [89], "Br–Ir–O": [107], "O–Ir–O": [131]}, "zero_point_energy_eV": 0.231, "harmonic_wavenumbers_cm⁻¹": "99 172 190 220 281 299 314 1057 1090", "atoms_Å": "Ir 0.000 0.000 0.000; O -0.021 1.189 -1.159; O -0.839 -0.163 1.424; Br 2.236 -0.456 0.468; Br -0.144 -2.039 -1.116"}}, {"species": "IrO2Br2⁻", "spin": "singlet", "spins_relaxed": ["singlet", "triplet", "quintet"], "starts_relaxed": {"by the learned potential": 66, "by DFT": 20}, "in_ωB97X-D3(BJ)": {"parts": [{"part": "Ir", "count": 1, "Hirshfeld_charge_e": 0.33}, {"part": "O", "count": 2, "distances_Å": {"Ir–O": 1.688}, "Hirshfeld_charge_e": -0.29}, {"part": "Br", "count": 2, "distances_Å": {"Ir–Br": 2.512}, "Hirshfeld_charge_e": -0.38}], "angles_degrees": {"Br–Ir–Br": [180], "Br–Ir–O": [90], "O–Ir–O": [180]}, "zero_point_energy_eV": 0.203, "harmonic_wavenumbers_cm⁻¹": "61 109 136 182 200 228 265 1016 1077", "atoms_Å": "Ir 0.000 0.000 0.000; O 0.415 0.807 -1.424; O -0.421 -0.799 1.426; Br 1.964 1.045 1.166; Br -1.954 -1.057 -1.172"}}], "notes_on_the_results": {"doubts": ["ωB97M-V is 0.63 eV from CCSD(T) for the vertical ionisation energy (and over 0.35 eV for the adiabatic electron affinity, the adiabatic ionisation energy and 2 thresholds), so the main value is unsure.", "CCSD(T) is unsure, since its triples move it by 0.87 eV for e⁻ + IrO2Br2 → IrOBr2⁻ + O (and over 0.6 eV for the vertical ionisation energy and 2 more thresholds).", "The double hybrid lies 0.63 eV outside the other functionals' range for the vertical ionisation energy. Either side may be wrong, as where one determinant describes a species badly.", "In the reference determinant of B2GP-PLYP-D3(BJ), IrO2Br2 is a mixture of spins (⟨S²⟩ is 0.98, against 0.75 for a pure doublet), which makes B2GP-PLYP-D3(BJ) less sure.", "In the reference determinant of CCSD(T), IrO2Br2 at the anion's structure is a mixture of spins (⟨S²⟩ is 1.36, against 0.75 for a pure doublet), which makes CCSD(T) less sure."]}, "run_times": ["search over shapes, conformers and spins, with the learned potential OrbMol-v2, 3 runs (4 to 5 atoms): 20 to 21 s each on 4 vCPUs (AMD EPYC).", "ωB97X-D3(BJ) relaxations of a neutral species, with its vibrations, and its single points in four functionals and with spin–orbit coupling, and its ions at that structure, its Hartree–Fock orbitals and its dipole in small fields, in PySCF, 2 runs (4 to 5 atoms): 1,357 to 1,963 s each on 8 vCPUs (AMD EPYC).", "CCSD(T) in a quadruple-zeta basis, in PySCF, 18 runs (4 to 5 atoms): 190 to 2,191 s each on 16 vCPUs (AMD EPYC, Intel Xeon).", "search over the ions' shapes, conformers and spins, with the learned potential OrbMol-v2, 3 runs (4 to 5 atoms): 32 to 47 s each on 4 vCPUs (AMD EPYC).", "ωB97X-D3(BJ) relaxations of a cation, with its vibrations, and its single points in four functionals and with spin–orbit coupling, in PySCF, 2 runs (4 to 5 atoms): 1,107 to 1,553 s each on 8 vCPUs (AMD EPYC).", "ωB97X-D3(BJ) relaxations of an anion, with its vibrations, and its single points in four functionals and with spin–orbit coupling, in PySCF, 2 runs (4 to 5 atoms): 2,547 to 3,160 s each on 8 vCPUs (AMD EPYC).", "ωB97X-D3(BJ) relaxations of a neutral species, with its vibrations, and its single points in four functionals and with spin–orbit coupling, and its ions at that structure, its Hartree–Fock orbitals and its dipole in small fields, in PySCF, 3 runs (1 to 4 atoms): 18 to 1,300 s each on 4 vCPUs (AMD EPYC).", "CCSD(T) in a quadruple-zeta basis, in PySCF, 6 runs (1 atoms): 5 to 16 s each on 4 vCPUs (AMD EPYC).", "ωB97X-D3(BJ) relaxations of a cation, with its vibrations, and its single points in four functionals and with spin–orbit coupling, in PySCF, 3 runs (1 to 4 atoms): 7 to 1,035 s each on 4 vCPUs (AMD EPYC).", "ωB97X-D3(BJ) relaxations of an anion, with its vibrations, and its single points in four functionals and with spin–orbit coupling, in PySCF, 3 runs (1 to 4 atoms): 10 to 2,034 s each on 4 vCPUs (AMD EPYC)."]}